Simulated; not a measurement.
{"formula": "Mn2SiO4", "space_group": "Pnma", "property": "relaxed structure and ground state", "method": {"name": "LDA", "program": "dft", "in_general": "The crystal is relaxed with density functional theory in a plane-wave PAW code, using LDA, the local density approximation, with spin. DFT starts from a learned potential's guess (PET-MAD or PET-OMat) where that lies near the starting structure, and from the starting structure too where the guess goes far. A few collinear magnetic orders are tried wherever a moment survives, and the relaxation keeps the starting symmetry unless such an order lowers it. All this is at 0 K, for perfectly ordered crystals, without zero-point energy, spin–orbit coupling, a Hubbard U or long-range dispersion forces.", "caveats": ["Its PAW files were made for PBE, and in tests two programs' LDA formation energies typically differed by 0.01 eV per atom, and by 0.02 in oxides."]}, "caution": "Some of these results are doubtful; see the notes after them.", "values": {"volume_Å3_per_atom": 10.81, "density_g_per_cm3": 4.43, "formation_energy_eV_per_atom": -2.026, "band_gap_eV": 0.78, "least_direct_gap_eV": 0.91, "magnetic_order": "antiferromagnetic", "net_spin_moment_μB_per_formula_unit": 0.0, "largest_atomic_spin_moment_μB": 4.0}, "structure": {"cell": {"a": 10.247, "b": 6.122, "c": 4.826}, "sites": [["Mn", "4a", 0, 0, 0], ["Mn", "4c", 0.2169, 0.25, 0.4793], ["Si", "4c", 0.4024, 0.25, 0.926], ["O", "4c", 0.0508, 0.25, 0.712], ["O", "4c", 0.405, 0.25, 0.2608], ["O", "8d", 0.1656, 0.5364, 0.2813]], "relaxed_in": "LDA", "starting_structure": "a measured one from the Crystallography Open Database", "before_relaxation": {"space_group": "Pnma", "cell": {"a": 10.6, "b": 6.258, "c": 4.903}, "sites": [["Mn", "4a", 0, 0, 0], ["Mn", "4c", 0.2197, 0.25, 0.488], ["Si", "4c", 0.4034, 0.25, 0.9275], ["O", "4c", 0.044, 0.25, 0.711], ["O", "4c", 0.4069, 0.25, 0.2577], ["O", "8d", 0.1636, 0.5417, 0.2874]]}}, "measured": ["Measured at an unlisted temperature: a = 10.600 Å, b = 6.258 Å and c = 4.903 Å (Yamazaki and Toraya, Journal of Applied Crystallography, 1999; COD 9015849). The relaxed volume is 6.9% smaller. In the measured cell, the relaxed fractional coordinates put every atom within 0.08 Å of its measured place."], "notes_on_the_results": {"notes": ["Relaxed Mn₂SiO₄: space group Pnma, 28 atoms in the primitive cell, 10.81 Å³ per atom, 4.43 g/cm³", "Neighbours: Mn1 has 6 O (2 at 2.13, 2 at 2.15 and 2 at 2.18 Å) [MnO₆ octahedron, angles 73 to 107°]. Mn2 has 6 O at 2.04 to 2.30 Å [MnO₆ octahedron, uneven bonds, angles 69 to 116°]. Si has 4 O (1 at 1.62, 2 at 1.64 and 1 at 1.66 Å) [SiO₄ tetrahedron, angles 103 to 116°]. O1 has 1 Si at 1.66 Å and 3 Mn (1 at 2.04 and 2 at 2.13 Å). O2 has 1 Si at 1.62 Å and 3 Mn (2 at 2.15 and 1 at 2.20 Å). O3 has 1 Si at 1.64 Å and 3 Mn (1 at 2.06, 1 at 2.18 and 1 at 2.30 Å). The shortest Mn–Si distance is 2.75 Å, Mn–Mn 3.06 Å and Si–Si 3.73 Å.", "Formation energy: −2.026 eV per atom, from α-Mn (space group I-43m), Si (space group Fd-3m) and O₂ molecules.", "Magnetism: antiferromagnetic, with no net moment. Spins are parallel out to 3.28 Å, and opposed in all of the Mn1–Mn2 pairs at 3.55 Å and in all at 3.69 Å. The spins form alternating (001) layers, 2.4 Å apart. The moments within atomic spheres, whose radii are about 0.4 of each atom's shortest bond and so grow with it, are Mn1 ±4.00, Mn2 ±3.88, O1 ±0.04, O2 ±0.09 μB.", "This is the lowest state found from 38 collinear starts. On the structure relaxed from parallel spins, rougher runs with fewer k-points give the states these energies in meV per Mn, by the share of pairs that are opposed: this order (none of Mn1–Mn1 at 3.08 Å and all of Mn1–Mn2 at 3.61 Å), −103; all of Mn1–Mn1 at 3.08 Å, half of Mn1–Mn2 at 3.61 Å and all of Mn1–Mn1 at 5.73 Å, −99; half of Mn1–Mn1 at 3.08 Å and 3/4 of Mn1–Mn2 at 3.61 Å, −99; parallel, 0. With each relaxed and with the full k-points, this state lies 113 meV per Mn below parallel spins. The list leaves out further states, from −98 up.", "By our own fit to the orders' energies, the couplings compete. So a non-collinear order, which this search leaves out, is likely to be lower.", "Band gap (LDA): 0.78 eV, indirect, from the zone-boundary point k = (0, 0, 0.5) to Γ. The least direct gap is 0.91 eV, at Γ. Here k is in the reciprocal axes of the conventional cell."]}, "run_times": {"this_calculation": ["The learned potential PET-OMat, first guess at the structure, which DFT may not use (28 atoms): 11 s on 4 vCPUs (Intel Xeon).", "LDA single point, 22 runs (28 atoms, spin-polarised): from 17 s to 94 s (both of those: 40 k-points, light settings) on 4 vCPUs, summing to 14 min.", "LDA single point, 22 runs (spin-polarised): from 6 s (28 atoms, 40 k-points, light settings) to 66 s (28 atoms, 120 k-points) on 16 vCPUs, summing to 6.6 min.", "LDA relaxation, 3 runs (28 atoms, spin-polarised): from 54 s (72 k-points, 7 steps) to 2.3 min (72 k-points, 10 steps) on 16 vCPUs (AMD EPYC), summing to 4.2 min.", "LDA single point with band energies, 3 runs (28 atoms, 120 k-points, spin-polarised): from 39 s (bands at 36 k-points) to 42 s (bands at 15 k-points) on 16 vCPUs, summing to 2.0 min.", "Together these used 4.4 vCPU-hours."]}}